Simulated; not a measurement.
{"formula": "C7H4N2O2Se", "space_group": "P2_1", "property": "effective masses", "method": {"name": "r²SCAN+rVV10 without spin–orbit coupling or phonons, as the bare bands' conductivity masses, averaged over each edge's carriers at 300 K", "program": "The DFT code and BoltzTraP2 26.3.1"}, "notes": ["A carrier's mass is the harmonic mean over directions.", "The distance to the next band is the least at one k-point, among the states within 0.1 eV of the edge.", "A density-of-states mass gives the effective density of states at 300 K, and can lie under the conductivity mass where a band isn't parabolic.", "Values are capped at 50 mₑ. A heavier mass is only rough, and the interpolation's noise can make it far too light.", "The remaining notes are on the crystal's structure and ground state.", "In a crystal of molecules, the gap in r²SCAN+rVV10 was typically 35 to 45% narrower than by G₀W₀ in our tests."], "values": {"electron_mass_mₑ": 13, "electron_masses_by_direction_mₑ": {"along b": 7.3, "along a": 11, "normal to the ab plane": "over 50"}, "electron_density_of_states_mass_mₑ": 7.6, "effective_density_of_conduction_states_at_300_K_per_cm3": 5.2e+20, "conduction_bottom_at": "Γ", "distance_to_the_next_conduction_band_eV": 0.03, "hole_mass_mₑ": 4.5, "hole_masses_by_direction_mₑ": {"along b": 2.9, "along a": 3.3, "normal to the ab plane": "over 50"}, "hole_density_of_states_mass_mₑ": 4.1, "effective_density_of_valence_states_at_300_K_per_cm3": 2.1e+20, "valence_top_at": "Γ", "distance_to_the_next_valence_band_eV": 0.04}, "structure": {"cell": {"a": 3.864, "b": 6.894, "c": 13.885, "beta": 88.3}, "sites": [["C", "2a", 0.0633, 0, 0.1723], ["C", "2a", 0.1218, 0.8311, 0.4553], ["C", "2a", 0.1413, 0.9883, 0.2697], ["C", "2a", 0.1588, 0.1644, 0.1209], ["C", "2a", 0.3171, 0.1364, 0.3157], ["C", "2a", 0.3345, 0.3113, 0.1675], ["C", "2a", 0.4169, 0.2992, 0.2639], ["H", "2a", 0.0751, 0.3851, 0.8633], ["H", "2a", 0.1006, 0.1781, 0.0456], ["H", "2a", 0.3785, 0.1279, 0.3911], ["H", "2a", 0.4437, 0.914, 0.7013], ["O", "2a", 0.3305, 0.5022, 0.0315], ["O", "2a", 0.3719, 0.1013, 0.8483], ["N", "2a", 0.2059, 0.8813, 0.5308], ["N", "2a", 0.4372, 0.4825, 0.1132], ["Se", "2a", 0.0131, 0.2572, 0.6643]], "relaxed_in": "r²SCAN+rVV10", "starting_structure": "a measured one from the Crystallography Open Database"}, "ground_state": {"method": "r²SCAN+rVV10", "program": "dft", "energy_above_hull_meV_per_atom": 513, "magnetic_order": "none"}, "notes_on_the_results": {"notes": ["Electrons, whose edge lies at Γ: 7.32 mₑ along b, 11.2 along a and 420 normal to the ab plane, with a harmonic mean of 13.2. Their density-of-states mass, with all bands and valleys, is 7.59 mₑ. At the edge's own wavevector, the next band lies 0.18 eV higher. Among the states within 0.1 eV of the edge, that vertical distance falls to about 0.03 eV.", "Holes, whose edge lies at Γ: 2.86 mₑ along b, 3.29 along a and 140 normal to the ab plane, with a harmonic mean of 4.53. Their density-of-states mass, with all bands and valleys, is 4.06 mₑ. At the edge's own wavevector, the next band lies 0.09 eV lower. Among the states within 0.1 eV of the edge, that vertical distance falls to about 0.04 eV.", "The remaining notes are on the crystal's structure and ground state.", "Its volume ends 8% smaller than in the measured structure from which it began. The calculation leaves out thermal and zero-point expansion."], "on_the_method": {"known_error": "We have no test on crystals of molecules or on bands as narrow as its electrons' and holes', whose masses depend strongly on the functional, and whose real carriers often hop as small polarons."}}, "run_times": {"this_property": ["r²SCAN+rVV10 single point with band energies, 5 runs (32 atoms, 24 k-points): from 12 s (bands at 48 k-points) to 63 s (bands at 320 k-points) on 16 vCPUs (AMD EPYC), summing to 3.0 min.", "BoltzTraP2, band interpolation and Boltzmann transport (32 atoms, 4 bands, 223 irreducible k-points): 3 s on 4 vCPUs (Intel Xeon).", "Together these used 49 vCPU-minutes."]}}